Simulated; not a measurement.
{"material": "amorphous SiO₂/largely crystalline HfO₂ with an oxide layer of 75% Sr and 25% Eu", "family": "dipole layers between amorphous silica and largely crystalline hafnia", "design": {"dopant": "Eu", "codopant": "Sr", "share": 75}, "added_cations_1e14_per_cm2": {"Eu": 1.81, "Sr": 5.44}, "method": "Learned potentials made this structure. NEP89 quenched the two films, and PET-MAD relaxed them, and then, with every mass set to 25 u, melted the middle of the stack at 5000 K, held it at 3200 K for 4.5 ps, cooled it to 1400 K in 9 ps and then to 100 K, and relaxed it. r²SCAN in VASP at 420 eV (PAW, Γ point, dipole correction) then relaxed it for up to 12 steps, towards 0.12 eV/Å. Atoms tagged 0 stayed where the potentials put them, and those tagged 2 moved as one body. A threshold shift is the vacuum step of a blank, which is the same stack with a layer of HfO₂, less this stack's. The learned potential is poor for open 4f shells, so it melted Y in place of Eu, and only the DFT relaxation tells the two apart. There Eu is trivalent, with its 4f electrons held in the core, so their levels are left out of the gap. Our DFT code has no PAW file of Eu, Gd or Yb with 4f in the core, so VASP calculated these cells. The undoped ones are our DFT code's.", "check_against_measurements": "This method missed its check: for six elements, differences between mean shifts were 0.32 V off, where 0.25 was allowed and predicting no change gives 0.44. That supports a large change's direction, and not its size. The other quantities are unchecked. No measured shift was compared for Eu. Measured with Sr alone, in other stacks: the most negative of five caps of unknown dose (Kirsch et al., Applied Physics Letters, 2008), whose shifts were 0.25 to 0.6 V in size (Sivasubramani et al., VLSI Symposium 2007).", "limits": "There is no silicon channel, gate metal or fixed charge, and the layer was put at the interface by hand. The potentials have no explicit long-range electrostatics. PET-MAD's energies favour large dipoles more than r²SCAN's do, so it probably exaggerates differences between layers. The slab's free faces can set its gap. The melt's height is fixed by an assumed volume for each oxide, which the added thickness mostly repeats.", "note": "This is one small glass. Its step scatters from glass to glass by 0.6 to 1.2 V, depending on the layer, so only the mean of many is a prediction. A state's shares are of its weight inside VASP's PAW spheres, and another division would give other shares.", "zero_of_the_shifts": "The blank only adds HfO₂ to HfO₂, which should shift nothing, yet its vacuum step lies 0.26 ± 0.05 V from that of the stack with no layer, for an unknown cause. So the zero of these shifts is unsure by about that much, and those from the blank were mostly more negative than the measured ones.", "threshold_shift_of_all_cells_V": {"mean": -1.008, "standard_error": 0.083, "cells": 128, "mean_from_the_stack_with_no_layer": -0.743}, "r2SCAN": {"vacuum_step_hafnia_less_silica_eV": 0.68, "slab_gap_eV": 2.563, "highest_filled_state_shares": {"O": 0.9, "Si": 0.0, "Hf": 0.09, "Eu": 0.0, "Sr": 0.01}, "lowest_empty_state_shares": {"O": 0.51, "Si": 0.46, "Hf": 0.0, "Eu": 0.01, "Sr": 0.02}, "threshold_shift_V": -2.2, "largest_force_left_eV_per_angstrom": 0.19, "dopants": {"Eu": {"effective_coordination_number": 5.24, "oxygen_bond_angstrom": 2.325, "share_of_its_oxygens_on_Si": 1.0, "share_of_its_oxygens_on_Hf": 0.18}, "Sr": {"effective_coordination_number": 5.17, "oxygen_bond_angstrom": 2.541, "share_of_its_oxygens_on_Si": 0.73, "share_of_its_oxygens_on_Hf": 0.33}}, "Si_O_Si_bridges": 39, "oxygens_on_one_Si": 18, "O_O_bonds": 0}, "structure_from_the_learned_potentials": {"cell_angstrom": [10.5, 10.5, 29.0], "elements": "O Si O Si O O O Si O O Si Si O O Si Si O Si O Si O O O O O O Si O O Si Si O Si O O O O O O O O O Si O Si Si Si Si O O O O O O O O Si Si O O O O Si Si O O Si O O O O Si O O Hf O Hf O O O O O O O Hf Hf O Hf O O O O O O O O O O O Hf O Hf O O O Hf Hf O Hf O Hf O O O O Hf O O O O O Hf Hf Hf O Hf O Hf O O O O O Hf Hf O Hf Hf Hf O Hf O Hf O Eu O O Sr O Sr O O Sr Sr Eu O Sr O Sr O O", "tags": "10011010111001110001011000111001110010000001100101111000100010110011111012112111111111122212211122222221211122212221212122211111222121122221112211111111111111111", "positions_angstrom": [[9.942, 1.296, 12.919], [8.084, 5.656, 6.551], [2.458, 1.23, 7.747], [4.861, 8.73, 15.016], [5.634, 8.201, 10.531], [4.621, 7.228, 5.456], [2.513, 2.965, 9.8], [8.967, 0.831, 7.136], [6.075, 2.159, 9.648], [7.484, 9.868, 10.545], [9.717, 4.82, 15.224], [7.81, 8.662, 6.753], [7.625, 8.585, 8.386], [8.403, 7.276, 10.443], [4.274, 5.662, 11.433], [6.462, 9.087, 9.49], [8.011, 5.58, 8.18], [2.859, 3.557, 5.718], [8.404, 7.239, 6.224], [8.509, 8.738, 11.195], [5.014, 1.647, 7.194], [1.71, 2.506, 12.299], [8.156, 3.176, 12.327], [6.356, 9.006, 6.121], [0.539, 3.223, 7.916], [4.599, 8.04, 7.92], [3.019, 2.754, 11.354], [8.587, 4.754, 10.248], [8.118, 8.515, 12.714], [5.016, 5.669, 5.87], [3.93, 6.607, 8.346], [2.063, 10.128, 13.836], [1.273, 7.367, 9.29], [4.148, 5.928, 9.799], [9.648, 1.973, 6.187], [4.716, 5.544, 7.448], [1.04, 0.642, 10.604], [10.43, 6.488, 8.904], [6.643, 5.344, 5.786], [5.637, 10.237, 8.709], [2.336, 6.854, 8.104], [2.965, 3.714, 7.33], [6.07, 1.26, 8.341], [3.423, 4.304, 11.79], [0.446, 1.737, 11.693], [10.417, 3.417, 6.397], [4.815, 8.59, 6.39], [1.964, 8.812, 14.732], [9.85, 0.458, 8.43], [3.386, 8.04, 14.964], [7.623, 1.266, 14.112], [4.984, 9.684, 16.308], [1.701, 7.184, 10.802], [3.967, 4.629, 5.123], [7.546, 1.38, 7.694], [0.984, 8.976, 8.995], [8.738, 2.275, 13.603], [3.644, 0.997, 6.605], [3.87, 9.921, 6.175], [9.304, 4.615, 6.166], [0.763, 5.061, 14.836], [1.226, 3.705, 5.415], [8.964, 6.124, 9.45], [9.321, 3.986, 11.465], [8.76, 9.914, 6.348], [3.258, 1.998, 5.359], [0.137, 10.174, 9.62], [9.899, 9.43, 10.871], [4.019, 1.555, 11.582], [10.096, 2.74, 10.754], [5.176, 9.334, 13.506], [2.073, 2.758, 8.282], [9.599, 4.645, 16.811], [3.287, 9.162, 22.055], [8.691, 3.956, 18.505], [8.48, 7.908, 20.144], [1.535, 8.048, 22.34], [1.578, 7.515, 20.07], [3.429, 7.766, 18.081], [8.578, 5.965, 14.871], [10.192, 7.617, 18.185], [6.662, 7.934, 18.137], [8.485, 0.108, 19.974], [5.109, 0.103, 19.841], [1.488, 8.746, 18.136], [3.387, 1.324, 19.71], [3.574, 2.288, 18.005], [10.286, 0.135, 23.443], [8.534, 4.232, 23.869], [5.033, 4.232, 23.877], [5.028, 2.602, 20.208], [8.537, 1.426, 23.818], [1.538, 9.486, 23.867], [0.026, 10.108, 18.605], [3.1, 4.98, 18.459], [8.565, 2.625, 20.25], [10.285, 9.162, 22.054], [8.534, 9.484, 23.869], [5.035, 6.675, 23.82], [3.287, 5.382, 23.445], [10.282, 1.385, 21.859], [3.287, 0.131, 23.446], [1.532, 6.676, 23.812], [2.872, 10.129, 18.735], [1.531, 1.428, 23.816], [10.186, 6.438, 19.793], [7.492, 6.899, 16.307], [7.291, 5.537, 17.788], [6.786, 0.133, 23.445], [3.288, 3.912, 22.054], [8.534, 2.797, 22.343], [0.174, 4.716, 19.147], [6.781, 3.913, 22.056], [3.287, 1.385, 21.863], [5.036, 9.483, 23.873], [10.17, 1.32, 19.693], [6.78, 6.636, 21.863], [9.886, 2.321, 18.046], [6.783, 9.164, 22.053], [1.532, 2.129, 20.145], [10.285, 6.634, 21.859], [8.534, 8.048, 22.343], [6.784, 5.381, 23.447], [3.471, 6.494, 19.647], [5.231, 5.352, 19.695], [8.571, 9.182, 18.484], [5.965, 7.46, 15.054], [4.864, 3.841, 18.218], [1.538, 4.234, 23.869], [3.287, 6.636, 21.862], [5.039, 1.426, 23.822], [3.802, 6.814, 12.437], [8.537, 6.673, 23.813], [4.984, 9.211, 18.408], [6.816, 6.523, 19.66], [10.286, 3.91, 22.054], [5.035, 8.045, 22.344], [1.537, 2.796, 22.342], [10.286, 5.382, 23.442], [6.872, 2.798, 18.286], [6.819, 1.31, 19.698], [8.412, 5.342, 20.033], [5.034, 2.795, 22.346], [6.784, 1.387, 21.862], [6.143, 7.416, 12.713], [8.473, 8.615, 16.409], [0.957, 7.838, 13.87], [1.422, 3.69, 17.36], [5.853, 5.433, 11.651], [6.288, 1.116, 11.95], [9.31, 3.304, 14.662], [6.887, 10.485, 18.06], [9.618, 9.481, 14.481], [3.093, 9.454, 11.851], [1.487, 5.998, 12.981], [1.253, 9.059, 16.175], [6.167, 1.568, 16.184], [10.25, 5.005, 12.208], [6.207, 4.421, 9.441], [5.208, 3.765, 16.364], [5.048, 7.88, 20.162]]}, "structure_after_r2SCAN": {"cell_angstrom": [10.5, 10.5, 29.0], "elements": "O Si O Si O O O Si O O Si Si O O Si Si O Si O Si O O O O O O Si O O Si Si O Si O O O O O O O O O Si O Si Si Si Si O O O O O O O O Si Si O O O O Si Si O O Si O O O O Si O O Hf O Hf O O O O O O O Hf Hf O Hf O O O O O O O O O O O Hf O Hf O O O Hf Hf O Hf O Hf O O O O Hf O O O O O Hf Hf Hf O Hf O Hf O O O O O Hf Hf O Hf Hf Hf O Hf O Hf O Eu O O Sr O Sr O O Sr Sr Eu O Sr O Sr O O", "tags": "10011010111001110001011000111001110010000001100101111000100010110011111012112111111111122212211122222221211122212221212122211111222121122221112211111111111111111", "positions_angstrom": [[9.975, 1.419, 13.001], [8.084, 5.656, 6.551], [2.458, 1.23, 7.747], [4.787, 8.757, 14.876], [5.62, 8.165, 10.477], [4.621, 7.228, 5.456], [2.517, 2.954, 9.792], [8.967, 0.831, 7.136], [6.084, 2.146, 9.651], [7.477, 9.871, 10.52], [9.378, 5.146, 14.956], [7.81, 8.662, 6.753], [7.625, 8.585, 8.386], [8.411, 7.276, 10.463], [4.313, 5.664, 11.431], [6.451, 9.075, 9.485], [8.011, 5.58, 8.18], [2.859, 3.557, 5.718], [8.404, 7.239, 6.224], [8.512, 8.765, 11.179], [5.014, 1.647, 7.194], [1.75, 2.547, 12.309], [8.17, 3.216, 12.291], [6.356, 9.006, 6.121], [0.539, 3.223, 7.916], [4.599, 8.04, 7.92], [3.051, 2.773, 11.351], [8.617, 4.745, 10.223], [8.166, 8.606, 12.707], [5.016, 5.669, 5.87], [3.93, 6.607, 8.346], [2.251, 10.341, 13.604], [1.272, 7.375, 9.278], [4.165, 5.932, 9.791], [9.648, 1.973, 6.187], [4.716, 5.544, 7.448], [1.046, 0.658, 10.619], [10.43, 6.488, 8.904], [6.643, 5.344, 5.786], [5.637, 10.237, 8.709], [2.336, 6.854, 8.104], [2.965, 3.714, 7.33], [6.07, 1.26, 8.341], [3.444, 4.319, 11.745], [0.493, 1.75, 11.736], [10.417, 3.417, 6.397], [4.815, 8.59, 6.39], [1.934, 9.08, 14.512], [9.85, 0.458, 8.43], [3.271, 8.152, 14.751], [7.622, 1.354, 14.131], [4.854, 9.797, 16.106], [1.736, 7.201, 10.779], [3.967, 4.629, 5.123], [7.546, 1.38, 7.694], [0.984, 8.976, 8.995], [8.718, 2.386, 13.617], [3.644, 0.997, 6.605], [3.87, 9.921, 6.175], [9.304, 4.615, 6.166], [0.464, 5.401, 14.843], [1.226, 3.705, 5.415], [8.964, 6.13, 9.455], [9.364, 3.998, 11.442], [8.76, 9.914, 6.348], [3.258, 1.998, 5.359], [0.16, 10.195, 9.625], [9.893, 9.451, 10.841], [4.072, 1.592, 11.561], [10.142, 2.74, 10.769], [5.295, 9.276, 13.404], [2.073, 2.758, 8.282], [8.891, 5.318, 16.513], [3.203, 9.398, 21.755], [8.5, 4.166, 18.261], [8.39, 8.121, 19.876], [1.451, 8.284, 22.04], [1.478, 7.734, 19.789], [3.317, 7.987, 17.833], [8.185, 6.14, 14.339], [10.126, 7.911, 17.949], [6.572, 8.042, 17.921], [8.419, 0.361, 19.666], [5.009, 0.326, 19.589], [1.424, 9.012, 17.911], [3.335, 1.586, 19.414], [3.669, 2.486, 17.696], [10.202, 0.37, 23.143], [8.45, 4.468, 23.569], [4.949, 4.468, 23.577], [4.973, 2.831, 19.929], [8.453, 1.662, 23.518], [1.453, 9.722, 23.567], [-0.062, 10.39, 18.304], [3.058, 5.193, 18.177], [8.473, 2.873, 19.943], [10.2, 9.398, 21.754], [8.45, 9.72, 23.569], [4.95, 6.911, 23.52], [3.202, 5.618, 23.145], [10.198, 1.621, 21.558], [3.203, 0.367, 23.146], [1.448, 6.912, 23.512], [2.799, 10.378, 18.478], [1.447, 1.664, 23.516], [10.085, 6.676, 19.492], [7.362, 6.88, 16.273], [6.765, 5.542, 17.737], [6.701, 0.368, 23.145], [3.204, 4.148, 21.754], [8.449, 3.032, 22.043], [0.004, 5.007, 18.668], [6.697, 4.149, 21.756], [3.203, 1.621, 21.563], [4.952, 9.719, 23.572], [10.082, 1.594, 19.372], [6.696, 6.872, 21.563], [9.772, 2.637, 17.713], [6.698, 9.4, 21.753], [1.453, 2.376, 19.789], [10.201, 6.87, 21.559], [8.45, 8.283, 22.043], [6.7, 5.617, 23.147], [3.351, 6.706, 19.393], [5.035, 5.567, 19.627], [8.492, 9.374, 18.258], [5.788, 7.432, 15.1], [4.886, 4.166, 17.936], [1.454, 4.47, 23.569], [3.202, 6.871, 21.562], [4.954, 1.662, 23.522], [3.856, 6.799, 12.445], [8.452, 6.909, 23.513], [4.892, 9.4, 18.189], [6.636, 6.702, 19.486], [10.202, 4.146, 21.754], [4.951, 8.281, 22.044], [1.453, 3.032, 22.042], [10.202, 5.618, 23.142], [6.778, 2.914, 17.973], [6.71, 1.49, 19.428], [8.319, 5.59, 19.712], [4.95, 3.031, 22.046], [6.7, 1.623, 21.562], [6.432, 7.155, 12.92], [8.332, 8.604, 16.236], [0.873, 8.142, 13.664], [1.41, 3.881, 17.087], [5.886, 5.361, 11.62], [6.291, 1.039, 11.998], [9.179, 3.525, 14.639], [6.763, 10.603, 17.832], [9.495, 9.65, 14.492], [3.306, 9.326, 11.722], [1.502, 6.191, 12.984], [1.22, 9.372, 15.947], [5.809, 1.746, 15.975], [10.284, 5.04, 12.17], [6.227, 4.404, 9.455], [5.096, 4.059, 16.051], [4.936, 8.109, 19.889]]}, "run_times": ["melt and quench of 2 cells with the learned potential PET-MAD, 64 runs (161 atoms): 1,931 to 5,747 s each on 4 vCPUs (AMD EPYC, Intel Xeon).", "r²SCAN relaxation in VASP, 128 runs (161 atoms): 1,063 to 5,224 s each on 16 vCPUs (AMD EPYC, Intel Xeon).", "HSE06 single point in VASP, 4 runs (161 atoms): 1,303 to 2,457 s each on 16 vCPUs (AMD EPYC, Intel Xeon)."]}